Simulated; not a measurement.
{"formula": "Fe2RhCu", "space_group": "P4/mmm", "property": "optical response and colour of a metal", "method": {"name": "r²SCAN", "program": "dft", "known_error": "In our tests on 21 metals, its reflectance near 633 nm missed the measured one by 4 percentage points in the median, but by 19 to 28 in copper, TiN and AuAl₂, and in an earlier test by 38 in VN."}, "notes": ["The spectrum is that of independent particles, without local fields or spin–orbit coupling. The free electrons' damping isn't calculated, but taken as 0.1 eV. The transitions between bands are smeared by 0.1 eV, and their lifetimes, which would smooth peaks and dips, are left out.", "A reflectance is a flat surface's at normal incidence, and the colour is that of its mirror reflection in daylight. They and ε are means over polarisations. The film is free-standing and has that mean ε, and the sunlight is AM1.5G. The sphere is far smaller than the wavelength, and a value for a range is a mean over photon energy.", "r²SCAN puts the filled d bands of Cu too high, so any transitions from them begin too low, in a true metal by some tenths of an eV. These are the figures of the magnetic order that is given, and can change much with that order. The plasma energy and colour can be far off if the moments are false.", "The lowest plasmon is taken as the first energy at which ε₁ rises through zero with an ε₂ under 2, or under 5 if that zero is sharp.", "The remaining notes are on the crystal's structure and ground state.", "r²SCAN puts the magnetic metals Cr, Fe and Co too low in energy beside many of their compounds, so one that has been made can seem unstable, most of all where that element is among its competing phases.", "r²SCAN can give a metal moments that are too large, or that the real one lacks, and can choose the wrong order."], "caution": "The crystal's structure or ground state is in some doubt; see the notes after the results.", "structure": {"cell": {"a": 3.673, "c": 3.718}, "sites": [["Fe", "2e", 0, 0.5, 0.5], ["Rh", "1a", 0, 0, 0], ["Cu", "1c", 0.5, 0.5, 0]], "relaxed_in": "r²SCAN", "starting_structure": "a calculated one from the Alexandria database"}, "values": {"unscreened_plasma_energy_of_free_electrons_eV": 6.0, "polarisation_of_plasmon_and_onset": "none, as they are those of the mean ε", "lowest_plasmon_eV": null, "interband_onset_eV": null, "reflectance_percent": {"450 nm": 56, "550 nm": 61, "633 nm": 66, "650 nm": 66}, "permittivity_at_633_nm": {"ε1": -10, "ε2": 26}, "interband_ε2": {"0.5 eV": 49, "0.75 eV": 30, "1 eV": 26, "1.25 eV": 29, "1.5 eV": 30, "2 eV": 24, "3 eV": 16, "5 eV": 6.8}, "plasmonic_quality_−ε1/ε2_at_633_nm": 0.4, "colour_CIELAB": {"L*": 83, "a*": 2, "b*": 5, "C*": 5}, "sunlight_absorbed_by_an_opaque_piece_percent": 35, "daylight_through_a_10_nm_film_percent": 21, "width_of_hyperbolic_range_eV": 0.0, "absorption_of_a_small_sphere_in_water_um2_per_um3": {"400 to 700 nm": 14, "700 to 1350 nm": 4.5}, "mean_interband_ε2_from_800_to_2500_nm": 30}, "ground_state": {"method": "r²SCAN", "program": "dft", "energy_above_hull_meV_per_atom": 104, "magnetic_order": "ferromagnetic"}, "notes_on_the_results": {"notes": ["The mean ε₁ first rises through zero at 7.90 eV, but with an ε₂ of 3.2 that is too damped to count as a plasmon. With such a loss a zero counts only if its width is under a fifth of its energy, and this one's width is 3.45 eV. The mean ε has no plasmon up to 24 eV.", "Up to 8 eV, the mean ε₂ of the transitions between bands has a local peak of 33 at 1.7 eV. It is already over 1 at 0.3 eV, the lowest energy that is looked at, so no onset is given.", "At 633 nm, depending on the polarisation, it reflects 65% across c and 68% along c, a contrast of 3 points.", "The absorption of a small sphere of it in water has no strong, clear peak between 0.5 and 5 eV, but rises to 78 μm² per μm³ by 5 eV. The sphere's plasmon needs ε₁ near −3.5 and a small ε₂.", "From 1.38 eV to 1.71 eV, ε₁ is negative for one polarisation and positive for another, and that is the widest of several such stretches. But to count as hyperbolic it has to be larger in size than ε₂ in both, and no such range is 0.05 eV wide. Within that stretch it comes nearest at 1.60 eV, where ε is −4.3 + 34i across c and 3.8 + 32i along c.", "The remaining notes are on the crystal's structure and ground state.", "The ground state leaves out spin–orbit coupling, which is strong on Rh, and can change or remove the moments, and with them the order and any gap."]}, "run_times": {"this_property": ["r²SCAN single point with independent-particle optics (4 atoms, 4,056 k-points, 2,028-point k-mesh for the optics, 71 bands, k·p interpolation between the k-points, spin-polarised): 2.7 min on 4 vCPUs (Intel Xeon)."]}}